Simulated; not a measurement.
{"formula": "Ac2GaAlO6", "space_group": "Fm-3m", "property": "electric field gradients and quadrupole couplings", "method": {"name": "r²SCAN", "program": "dft", "known_error": "In our tests on 74 crystals, 83 quadrupole couplings of various elements lay typically 10% from the measured ones, and within 25% four times in five, though small ones can be far off."}, "notes": ["The gradients are for atoms at rest. Vzz is the tensor's principal value of largest size. A coupling is the size of eQVzz/h, for the isotope's tabulated quadrupole moment Q (Stone, IAEA, INDC(NDS)-0833, 2021).", "The values leave out spin–orbit coupling.", "The remaining notes are on the crystal's structure and ground state.", "The gap in r²SCAN is typically 20 to 30% too narrow, by our tests."], "values": {"sites": {"Ga": {"Vzz_1e21_V_per_m2": 0.0}, "Al": {"Vzz_1e21_V_per_m2": 0.0}, "Ac": {"Vzz_1e21_V_per_m2": 0.0}, "O": {"Vzz_1e21_V_per_m2": 4.62, "asymmetry": 0.0, "Vzz_axis": "along ⟨100⟩ (along its bonds to Al and Ga)", "isotope": "17O", "quadrupole_coupling_size_MHz": 2.86, "highest_NQR_line_MHz": 0.858}}}, "structure": {"cell": {"a": 7.803}, "sites": [["Ga", "4a", 0, 0, 0], ["Al", "4b", 0.5, 0.5, 0.5], ["Ac", "8c", 0.25, 0.25, 0.25], ["O", "24e", 0.2544, 0, 0]], "relaxed_in": "r²SCAN", "starting_structure": "a calculated one from the Alexandria database"}, "ground_state": {"method": "r²SCAN", "program": "dft", "energy_above_hull_meV_per_atom": 0, "magnetic_order": "none"}, "notes_on_the_results": {"notes": ["Among the atoms of O, Vzz lies along 3 different directions.", "By Löwdin's projections, O's p orbital along the axis of Vzz holds 1.61 electrons, and the two across it 1.69 each on average. These counts move charge from anions to cations, so they compare only between sites with like neighbours, and to about 0.03 electron. In our tests an imbalance of under 0.2 electron followed the gradient poorly."]}, "run_times": {"this_property": ["r²SCAN single point with electric field gradients (10 atoms, 7×7×7 k-mesh): 8 s on 4 vCPUs (Intel Xeon).", "r²SCAN single point (10 atoms, 7×7×7 k-mesh): 11 s on 4 vCPUs (Intel Xeon).", "Together these used 76 vCPU-seconds."]}}